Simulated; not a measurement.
{"step": "CH2* + O* → CH* + OH*", "face": "Cu(111)", "about": "Part of a network of reactions for the thermal atomic layer deposition of Cu on itself. The slab was cut from the crystal at rev-vdW-DF2's lattice (a = 3.608 Å), and is 6.2 Å thick, with its lowest 50% of atoms held. In rev-vdW-DF2's tests of this slab with Cl, CO and an adatom, a finer k-mesh than the energies' moved an energy of adsorption by up to 0.02 eV (1.4%), a wider cell (where the site was the same) by 0.03 eV (2.2%), and more held layers by 0.04 eV (3.0%), where the percentages are of those energies' mean size.", "method": "Plane-wave PAW DFT in our DFT code. rev-vdW-DF2 made the structures and vibrations, from starts that learned potentials proposed, and r²SCAN+rVV10, optB88-vdW and RPBE are single points on those structures. optB88-vdW is close kin to rev-vdW-DF2, so their agreement shows little, and RPBE has no dispersion, so it binds large fragments too weakly. A star marks what is adsorbed. Each fragment is alone in its cell on a clean face, where a film that grows is crowded and rough. Energies are electronic, with no zero-point energy unless they say so. The slab is Cu64, with its lowest 32 atoms held, in a cell of 0.90 nm² by 22.5 Å, with a dipole correction. Its k-mesh is 2×2 shifted for structures and 4×4 shifted for energies, which are extrapolated from a Gaussian smearing of 0.2 eV. Each energy had a search for lower electronic states. rev-vdW-DF2's also tested for a magnet, and the other methods have spin only where it found one. Wavenumbers are with the slab held still, so by the reduced mass the stretch of a bond to one of its atoms is too low, by up to about half where that atom is much the lighter. Reactants and products are each at their lowest found, and apart, from runs that aren't among those timed here. Atoms count as bonded within 1.22 times the sum of their covalent radii plus 0.1 Å, and hollows of different stacking aren't told apart.", "search": "The learned potential PET-MAD began 18 scans and 40 guesses with the bonds half made, and refined the lowest, which it also tried at 24 other places. Another learned potential climbed from 32 copies of the lowest tops. DFT tried 2 of the lowest paths, and a lower one may exist. Moves between sites and conformers are taken to be faster than the step. One calculator jumped between all these structures, which is the likely cause of any warning on its trajectory's energy.", "known_errors": ["Against 15 barriers of small molecules on Ru, Rh, Ir and NiAl, derived from measurements (three are those of functionals that match molecular beams, one of them RPBE), the mean absolute error was 0.41 eV (46% of the mean size) in rev-vdW-DF2, 0.50 (55%) in r²SCAN+rVV10, 0.35 (39%) in optB88-vdW and 0.16 (18%) in RPBE. On average rev-vdW-DF2 put the 7 from the gas 0.56 eV (77%) too low, the 5 splittings on the surface 0.29 eV (31%) too low and the 3 recombinations 0.28 eV (22%) too high. In rev-vdW-DF2, 29 differences between them of over 0.2 eV (0.87 on average) were 58% off, and 86% had the right sign. So rev-vdW-DF2 missed our pass mark (0.2 eV and 25%, with differences under 50% off and 85% right in sign). RPBE met it. Trends between faces are barely tested. No measured case had a halogen, a precursor or a large ligand, or was on Mo or a silicide.", "A random 162 steps were searched again on PET-MAD alone, about three times as hard and from another seed. In rev-vdW-DF2 its top was over 0.1 eV lower (about 14% of a typical barrier) in 24, and that much higher in 11. Only 10 of the lower ones were converged saddles that lead to the products, and those were at most 0.5 eV lower.", "As a test of the program alone, VASP made r²SCAN+rVV10 single points on the same structures for 1099 steps of smaller fragments without spin. Its barriers differed from our DFT code's by a mean 0.004 eV (0.6% of their mean size), and by at most 0.03."], "outcome": "The top is a saddle that was converged on DFT's forces, with a negative curvature along its mode. DFT relaxations from its two sides gave the structures before and after it. Those could stop at 0.05 eV/Å, so either may be a shelf and no true minimum.", "top_above_the_reactants_eV": {"rev-vdW-DF2": 1.0, "r²SCAN+rVV10": 1.09, "optB88-vdW": 1.04, "RPBE": 1.01, "range": "0.09 eV, 9% of their mean size (0.09 eV without RPBE)"}, "reaction_energy_eV": {"rev-vdW-DF2": -0.15, "r²SCAN+rVV10": -0.14, "optB88-vdW": -0.14, "RPBE": -0.13, "range": "0.02 eV, 14% of their mean size (0.01 eV without RPBE)", "signs": "agree"}, "rates": {"about": "By transition-state theory, at kT/h over the highest in free energy of the top and the two sides, with no tunnelling, diffusion or count of equivalent paths. Where two fragments meet, a constant is per site, and is to be multiplied by both coverages. The adsorbate's atoms vibrate harmonically on a rigid slab, with imaginary modes and those under 50 cm⁻¹ raised to that, which understates the entropy of what is loosely bound.", "°C": [200, 300, 400], "forward": {"rev-vdW-DF2_zero_point_change_to_the_top_eV": -0.12, "rev-vdW-DF2_prefactor_over_the_top_at_300_°C_per_s": "4.5e+12", "log10_rate_constant_per_s": {"rev-vdW-DF2": [3.2, 4.9, 6.1], "r²SCAN+rVV10": [2.2, 4.0, 5.3], "optB88-vdW": [2.8, 4.5, 5.8], "RPBE": [3.1, 4.8, 6.0], "range": [1.0, 0.9, 0.8], "range_without_RPBE": [1.0, 0.9, 0.8]}}, "backward": {"rev-vdW-DF2_zero_point_change_to_the_top_eV": -0.14, "rev-vdW-DF2_prefactor_over_the_top_at_300_°C_per_s": "6.0e+12", "log10_rate_constant_per_s": {"rev-vdW-DF2": [2.1, 4.0, 5.3], "r²SCAN+rVV10": [1.1, 3.1, 4.6], "optB88-vdW": [1.7, 3.7, 5.0], "RPBE": [2.1, 4.0, 5.3], "range": [1.0, 0.9, 0.7], "range_without_RPBE": [1.0, 0.9, 0.7]}}}, "in_rev-vdW-DF2": {"apart": {"CH2*": "C to 3 Cu", "O*": "O to 3 Cu", "CH*": "C to 3 Cu", "OH*": "O to 3 Cu"}, "along_the_path": {"before": {"eV_against_the_top_on_the_structures_mesh": -0.82, "parting_C1–H2_Å": 1.1, "forming_H2–O4_Å": 2.37, "bonded": "C to 3 Cu; O to 3 Cu"}, "top": {"eV_against_the_top_on_the_structures_mesh": 0.0, "parting_C1–H2_Å": 1.42, "forming_H2–O4_Å": 1.24, "bonded": "C to 3 Cu; O to 3 Cu"}, "after": {"eV_against_the_top_on_the_structures_mesh": -1.04, "parting_C1–H2_Å": 4.16, "forming_H2–O4_Å": 0.97, "bonded": "C to 3 Cu; O to 3 Cu"}}, "at_the_top": {"bonds_to_the_slab_Å": {"C1–Cu(s)": [1.94, 1.97, 2.04], "O4–Cu(s)": [1.92, 1.96, 2.15]}, "own_bonds_Å": {"C1–H3": 1.1, "H2–O4": 1.24}, "bader_charge_e": -1.24, "bader_charges_e": {"C1": -0.71, "H2": 0.42, "H3": 0.07, "O4": -1.01}, "work_function_eV": {"clean": 5.02, "with_it": 5.15}, "d_band_centre_of_the_bonded_atoms_when_clean_eV": -2.44, "largest_move_of_a_slab_atom_Å": 0.18, "wavenumbers_cm-1": "1551i 195 313 344 408 481 481 584 630 1005 1283 2961", "structure_Å": "C1 0.00 0.00 1.34; H2 -0.54 1.29 1.60; H3 -0.02 -0.57 2.29; O4 -1.18 2.31 1.30; Cu(s) -1.45 0.60 0.03; Cu(s) -0.05 -1.51 0.08; Cu(s) 1.31 0.73 0.11; Cu(s) -2.63 2.94 0.13; Cu(s) 0.04 3.05 0.02"}}, "run_times": ["a search for a fragment's poses with the learned potential PET-MAD (67 atoms): 121 s on 16 vCPUs (Intel Xeon).", "a search for a step's saddles with the learned potential PET-MAD (68 atoms): 240 s on 16 vCPUs (AMD EPYC).", "rev-vdW-DF2 search for a saddle and its ends in our DFT code, with the learned potential PET-MAD choosing the steps (68 atoms): 410 s on 16 vCPUs (AMD EPYC).", "rev-vdW-DF2 relaxation of a slab in our DFT code (64 atoms): 33 s on 16 vCPUs (AMD EPYC).", "rev-vdW-DF2 single point on a slab in our DFT code, with a search for lower electronic states, 3 runs (64 to 68 atoms): 61 to 402 s each on 16 vCPUs (AMD EPYC, Intel Xeon).", "r²SCAN+rVV10 single point on a slab in our DFT code, with a search for lower electronic states, 2 runs (64 to 68 atoms): 156 to 239 s each on 16 vCPUs (AMD EPYC, Intel Xeon).", "optB88-vdW single point on a slab in our DFT code, with a search for lower electronic states, 2 runs (64 to 68 atoms): 51 to 73 s each on 16 vCPUs (AMD EPYC).", "RPBE single point on a slab in our DFT code, with a search for lower electronic states, 2 runs (64 to 68 atoms): 42 to 84 s each on 16 vCPUs (AMD EPYC, Intel Xeon).", "searches for saddles and their ends with a learned potential, and not DFT (68 atoms): 4 s on one shared H100.", "rev-vdW-DF2 force constants of an adsorbate by finite differences in our DFT code (68 atoms): 316 s on 16 vCPUs (AMD EPYC)."]}